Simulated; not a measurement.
{"formula": "Eu2Cd2As3", "space_group": "C2/m", "property": "Mössbauer parameters", "of": {"nucleus": "151Eu"}, "method": {"name": "r²SCAN+rVV10", "program": "dft", "known_error": "In our tests its isomer shifts missed 26 measured ones by 1.3 mm/s on average, of a range of 14."}, "notes": ["The parameters are for atoms at rest. Velocities are for the γ ray of 21.54 keV. The coupling is eQVzz, for the ground level's tabulated quadrupole moment Q of +903 mb (Stone, IAEA, INDC(NDS)-0833, 2021). A site's number counts its element's sites in the structure's order.", "The isomer shift is against EuF₃, from the density at the nucleus by a straight line that is fitted to the measured shifts of 26 sites. It spreads the shifts of Eu(II) about half as widely again as they are measured. For Eu(III) it has held only in oxides and a fluoride. Beside Cl and Br, r²SCAN left that ion partly divalent, and its shift 4 mm/s too low. We haven't compared this nucleus's calculated couplings with measured ones.", "Spin–orbit coupling is left out, which can move the gradients at and beside Eu. In our tests it moved some heavy elements' by next to nothing, and Bi's in Bi₂Se₃ by over half.", "The gradients are those of the magnetic state, whose order, uneven filling of the orbitals or slight distortion can give a site a gradient or an asymmetry that the structure's symmetry forbids.", "In a metal, Eu that is really trivalent or of intermediate valence can come out too nearly divalent, with a shift that is several mm/s too low.", "The remaining notes are on the crystal's structure and ground state.", "r²SCAN can make the volume of a compound of divalent Eu 5% too small."], "caution": "The crystal's structure or ground state is in some doubt; see the notes after the results.", "values": {"sites": {"Eu1": {"isomer_shift_mm_per_s": -11.1, "quadrupole_coupling_mm_per_s": 5.49, "Vzz_1e21_V_per_m2": 4.36, "asymmetry": 0.19, "Vzz_axis": "at 20° to its shortest bond (to As)"}, "Eu2": {"isomer_shift_mm_per_s": -10.2, "quadrupole_coupling_mm_per_s": -5.11, "Vzz_1e21_V_per_m2": -4.06, "asymmetry": 0.51, "Vzz_axis": "at 18° to its shortest bond (to As)"}}, "mean_isomer_shift_mm_per_s": -10.7}, "structure": {"cell": {"a": 16.051, "b": 4.386, "c": 12.2, "beta": 126.2}, "sites": [["Eu", "4i", 0.1041, 0, 0.4519], ["Eu", "4i", 0.23, 0, 0.8274], ["Cd", "4i", 0.0918, 0, 0.1606], ["Cd", "4i", 0.4517, 0, 0.1836], ["As", "4i", 0.1293, 0, 0.9744], ["As", "4i", 0.3378, 0, 0.6798], ["As", "4i", 0.4167, 0, 0.3791]], "relaxed_in": "r²SCAN+rVV10", "starting_structure": "a measured one from the Crystallography Open Database"}, "ground_state": {"method": "r²SCAN+rVV10", "program": "dft", "energy_above_hull_meV_per_atom": 6, "magnetic_order": "ferromagnetic", "kind_of_order_is_decided_in_this_method": false}, "notes_on_the_results": {"notes": ["No hyperfine field is given, since in our tests at Eu and Gd its contact part was 3 to 8 times the whole measured field.", "The remaining notes are on the crystal's structure and ground state.", "The magnetic order is undecided, since the lowest states are too close to rank with confidence.", "r²SCAN puts europium's filled 4f states too high, which often closes a gap, and then makes its magnetic order unreliable. In that functional the crystal's electrons nearly fill whole bands, so the real one may well be a semiconductor.", "r²SCAN+rVV10 can choose the wrong magnetic order in a metal."]}, "run_times": {"this_property": ["r²SCAN+rVV10 single point with electric field gradients, 2 runs (14 atoms, spin-polarised): 1.8 min (300 k-points) and 2.6 min (540 k-points) on 16 vCPUs (AMD EPYC)."]}}